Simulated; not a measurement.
{"formula": "Ti3NbB4", "space_group": "Amm2", "property": "electric field gradients and quadrupole couplings", "method": {"name": "r²SCAN", "program": "dft", "known_error": "In our tests on 74 crystals, 83 quadrupole couplings of various elements lay typically 10% from the measured ones, and within 25% four times in five, though small ones can be far off."}, "notes": ["The gradients are for atoms at rest. Vzz is the tensor's principal value of largest size. A coupling is the size of eQVzz/h, for the isotope's tabulated quadrupole moment Q (Stone, IAEA, INDC(NDS)-0833, 2021). A site's number counts its element's sites in the structure's order."], "caution": "Some of these results are doubtful; see the notes after them.", "structure": {"cell": {"a": 6.14, "b": 3.284, "c": 8.563}, "sites": [["Ti", "2a", 0, 0, 0], ["Ti", "4c", 0.247, 0, 0.2895], ["Nb", "2b", 0.5, 0, 1.0002], ["B", "2a", 0, 0, 0.7014], ["B", "2b", 0.5, 0, 0.7052], ["B", "4c", 0.2479, 0, 0.5873]], "relaxed_in": "r²SCAN", "starting_structure": "a calculated one, made by putting other elements into a structure from the Materials Project or the Crystallography Open Database and relaxing it with the learned potential PET-OMat"}, "values": {"sites": {"Ti1": {"Vzz_1e21_V_per_m2": -1.73, "asymmetry": 0.57, "isotope": "49Ti", "quadrupole_coupling_size_MHz": 10.3, "highest_NQR_line_MHz": 2.14}, "Ti2": {"Vzz_1e21_V_per_m2": 1.62, "asymmetry": 0.88, "isotope": "49Ti", "quadrupole_coupling_size_MHz": 9.69, "highest_NQR_line_MHz": 1.91}, "Nb": {"Vzz_1e21_V_per_m2": -3.87, "asymmetry": 0.96, "isotope": "93Nb", "quadrupole_coupling_size_MHz": 29.9, "highest_NQR_line_MHz": 4.6}, "B1": {"Vzz_1e21_V_per_m2": -0.13, "asymmetry": 0.21, "Vzz_axis": "along b", "isotope": "11B", "quadrupole_coupling_size_MHz": 0.125, "highest_NQR_line_MHz": 0.063}, "B2": {"Vzz_1e21_V_per_m2": 0.22, "asymmetry": 0.06, "Vzz_axis": "along a", "isotope": "11B", "quadrupole_coupling_size_MHz": 0.219, "highest_NQR_line_MHz": 0.109}, "B3": {"Vzz_1e21_V_per_m2": 0.2, "asymmetry": 0.35, "Vzz_axis": "at 79° to its shortest bond (to B)", "isotope": "11B", "quadrupole_coupling_size_MHz": 0.199, "highest_NQR_line_MHz": 0.101}}}, "ground_state": {"method": "r²SCAN", "program": "dft", "energy_above_hull_meV_per_atom": 1, "magnetic_order": "none"}, "notes_on_the_results": {"notes": ["By Löwdin's projections, B1's p orbital along the axis of Vzz holds 0.97 electrons, and the two across it 0.91 each on average; B2's p orbital along the axis of Vzz holds 0.83 electrons, and the two across it 0.94 each on average; B3's p orbital along the axis of Vzz holds 0.89 electrons, and the two across it 0.92 each on average. These counts move charge from anions to cations, so they compare only between sites with like neighbours, and to about 0.03 electron. In our tests an imbalance of under 0.2 electron followed the gradient poorly.", "At Ti1, Ti2 and Nb, a coarser mesh of k-points may change the gradient by up to a quarter, or by 0.04 × 10²¹ V/m² where it is small.", "Where the asymmetry is near 1, Vzz's sign and axis say little."]}, "run_times": {"this_property": ["r²SCAN single point with electric field gradients, 2 runs (8 atoms): 12 s (2,240 k-points) and 22 s (4,800 k-points) on 16 vCPUs (AMD EPYC).", "r²SCAN single point (8 atoms, 1,024 k-points): 28 s on 4 vCPUs (AMD EPYC).", "Together these used 11 vCPU-minutes."]}}